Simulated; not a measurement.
{"formula": "Ra2MnCl6", "space_group": "P2_1/c", "property": "effective masses", "method": {"name": "r²SCAN+U+rVV10 without spin–orbit coupling or phonons, as the bare bands' conductivity masses, averaged over each edge's carriers at 300 K", "program": "The DFT code and BoltzTraP2 26.3.1"}, "notes": ["A carrier's mass is the harmonic mean over directions.", "The distance to the next band is the least at one k-point, among the states within 0.1 eV of the edge.", "The moments are held in their order, which a real crystal may have lost at 300 K. Another order, even of nearly the same energy, can halve or double a heavy mass.", "Values are capped at 50 mₑ. A heavier mass is only rough, and the interpolation's noise can make it far too light.", "These masses can depend strongly on the U, and with the same U two codes differed by a quarter in one of our tests. Real carriers in such a crystal may hop as small polarons, which are left out.", "Coordinates of k are in the reciprocal axes of the conventional cell.", "The remaining notes are on the crystal's structure and ground state.", "Nearly all the compounds of Ra from which the hull is built are copies of like elements' compounds, so a missing competing phase is likelier than usual.", "In our tests on five chlorides and bromides, the gap in r²SCAN with a U was up to 1.5 eV too narrow.", "r²SCAN+U+rVV10 can choose the wrong magnetic order, or give one to a crystal that really has none."], "caution": "Some of these results are doubtful; see the notes after them.", "structure": {"cell": {"a": 6.652, "b": 8.03, "c": 11.674, "beta": 122.73}, "sites": [["Ra", "4e", 0.2846, 0.097, 0.7405], ["Mn", "2a", 0, 0, 0], ["Cl", "4e", 0.175, 0.0166, 0.2513], ["Cl", "4e", 0.2091, 0.7141, 0.0433], ["Cl", "4e", 0.3567, 0.1655, 0.0387]], "relaxed_in": "r²SCAN+U+rVV10 (U = 1.7 eV on Mn)", "starting_structure": "a guess, made by putting other elements into another crystal's structure, with its cell estimated from like compounds, by learned potentials and a fit to DFT's volumes"}, "values": {"electron_mass_mₑ": 3.5, "electron_masses_by_direction_mₑ": {"along b": 1.9, "at 5° from a": 4.9, "at 5° from the normal to the ab plane": 8.9}, "electron_density_of_states_mass_mₑ": 3.0, "effective_density_of_conduction_states_at_300_K_per_cm3": 1.3e+20, "conduction_bottom_at": "zone-boundary point k = (0.5, 0, 0)", "distance_to_the_next_conduction_band_of_its_spin_eV": 0.14, "hole_mass_mₑ": "over 50", "hole_masses_by_direction_mₑ": {"at 19° from a": "over 50", "along b": "over 50", "at 19° from the normal to the ab plane": "over 50"}, "hole_density_of_states_mass_mₑ": 22, "effective_density_of_valence_states_at_300_K_per_cm3": 2.7e+21, "valence_top_at": "zone-boundary point k = (0, 0.5, 0.5)", "distance_to_the_next_valence_band_of_its_spin_eV": 0.17}, "ground_state": {"method": "r²SCAN+U+rVV10", "program": "dft", "energy_above_hull_meV_per_atom": 2, "magnetic_order": "antiferromagnetic"}, "notes_on_the_results": {"notes": ["The valence band comes within 0.02 eV of its top at the zone-boundary point k = (0.5, 0, 0) too.", "Holes, whose edge lies at the zone-boundary point k = (0, 0.5, 0.5): 290 mₑ at 19° from a, 560 along b and 670 at 19° from the normal to the ab plane, with a harmonic mean of 450. Their band comes within 0.02 eV of that edge at the zone-boundary point k = (0.5, 0, 0), where the gap counts as direct. Their density-of-states mass, with all bands and valleys, is 22.4 mₑ. At the edge's own wavevector, the next band of its spin lies 0.22 eV lower. Among the states within 0.1 eV of the edge, that vertical distance falls to about 0.17 eV."], "on_the_method": {"known_error": "We have no test on magnets or on bands as narrow as its electrons' and holes', whose masses depend strongly on the functional and the U, and whose real carriers often hop as small polarons."}}, "run_times": {"this_property": ["r²SCAN+U+rVV10 single point with band energies, 5 runs (18 atoms, 72 k-points, spin-polarised): from 1.9 min (bands at 46 k-points) to 5.4 min (bands at 293 k-points) on 16 vCPUs (Intel Xeon), summing to 20 min.", "BoltzTraP2, band interpolation and Boltzmann transport (18 atoms, 12 bands, 357 irreducible k-points): 6 s on 4 vCPUs (AMD EPYC).", "Together these used 5.2 vCPU-hours."]}}